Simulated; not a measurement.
{"formula": "Rb3Pm2DyO6", "space_group": "C2/m", "property": "refractive index and optical absorption", "method": {"name": "r²SCAN by independent particles, moved to HSE06's gap, without excitons, local fields, phonons or spin–orbit coupling", "program": "our DFT code", "known_error": "We have no test with 4f electrons held in the core, and in our tests on 54 other crystals with direct gaps over 1.2 eV, it missed the refractive index measured below the gap by 3% on average."}, "notes": ["The 4f electrons of Pm and Dy are held in the core, so every transition from or to them is missing, and the real crystal can absorb light below these onsets.", "Coordinates of k are in the reciprocal axes of the conventional cell.", "The remaining notes are on the crystal's structure and ground state.", "Pm and Dy are calculated as trivalent, with their 4f electrons held in the core, so those moments and levels are left out. Their PAW files are pslibrary's, regenerated with an added f projector that was set by agreement with VASP.", "The gap in r²SCAN is usually too narrow, but the 4f levels that are left out, above all Pr's and Tb's, can really lie inside a wide gap, and make the real one narrower still."], "structure": {"cell": {"a": 6.179, "b": 10.703, "c": 6.853, "beta": 107.49}, "sites": [["Rb", "2a", 0, 0, 0], ["Rb", "4g", 0, 0.3342, 0], ["Pm", "4h", 0, 0.1667, 0.5], ["Dy", "2d", 0, 0.5, 0.5], ["O", "4i", 0.2354, 0, 0.6793], ["O", "8j", 0.2219, 0.3378, 0.6792]], "relaxed_in": "r²SCAN", "starting_structure": "a calculated one from the Alexandria database"}, "values": {"refractive_index_at_long_wavelengths": 1.85, "electronic_permittivity": 3.41, "refractive_index_at_589_nm": 1.88, "refractive_index_at_589_nm_by_polarisation": {"perpendicular to the ab plane": 1.82, "along a": 1.9, "along b": 1.9}, "birefringence_at_long_wavelengths": 0.075, "birefringence_at_589_nm": 0.081, "abbe_number": 38, "onset_of_direct_absorption_at_1_per_μm_eV": 5.02, "onset_above_band_gap_eV": 0.09, "onset_of_direct_absorption_at_10_per_μm_eV": 5.35, "direct_absorption_at_589_nm_per_μm": 0, "efficiency_of_an_ideal_solar_cell_0.5_μm_thick_by_direct_absorption_percent": 0.0}, "ground_state": {"method": "r²SCAN", "program": "our DFT code", "energy_above_hull_meV_per_atom": 3, "magnetic_order_without_4f_moments": "none"}, "notes_on_the_results": {"notes": ["Every transition is moved up by 1.00 eV, which makes the least direct gap 5.00 eV, as in HSE06. The band gap in HSE06 is 4.93 eV, and without phonons nothing is absorbed between the two.", "The transition across r²SCAN's least direct gap, at the zone-boundary point k = (0.5, 0.5, −0.5), is weak: its Kane energy 2|p|²/m is 0.25 eV, as a mean over polarisations. That is summed over the 2 transitions within about 0.03 eV of the lowest. The first transition at that point whose mean Kane energy is 1 eV or more lies 0.06 eV higher.", "The polarisations' onsets lie close together: their spread, from where one reaches 1 per μm to where all do, is 0.02 eV.", "Up to 12 eV, the mean ε₂, smoothed by 0.1 eV, has peaks of 2.8 at 7.7 eV and 4.6 at 9.7 eV.", "The onsets share the error of HSE06's gap. In our tests on crystals other than halides to which it gave 4 to 6 eV, HSE06 missed 14 measured band gaps by 0.4 eV on average, nearly always too narrow, and 28 edges of absorption by as much, either way."]}, "run_times": {"this_property": ["Our DFT code, HSE06 single point with band energies (12 atoms, 3×3×3 k-mesh, bands at 7 k-points): 89 s on 16 vCPUs (Intel Xeon).", "Our DFT code, r²SCAN single point with independent-particle optics (12 atoms, 100 k-points, 107 bands, k·p interpolation between the k-points): 1.7 min on 4 vCPUs (Intel Xeon).", "Our DFT code, r²SCAN single point with independent-particle optics (12 atoms, 100 k-points, 1 k-point for the optics, 39 empty bands): 29 s on 4 vCPUs (Intel Xeon).", "Together these used 33 vCPU-minutes."]}}